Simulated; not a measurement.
{"formula": "SiP2O7", "space_group": "Pa-3", "property": "band gap", "method": {"name": "HSE06, without phonons or spin–orbit coupling, but for the values that name the coupling", "program": "dft"}, "notes": ["The remaining notes are on the crystal's structure and ground state.", "A real form can lie above another if it is made at high pressure or temperature. DFT can also misrank two forms, as r²SCAN puts rutile above anatase, and hcp Co above bcc."], "structure": {"cell": {"a": 7.66}, "sites": [["Si", "4a", 0, 0, 0], ["P", "8c", 0.3805, 0.3805, 0.3805], ["O", "4b", 0.5, 0.5, 0.5], ["O", "24d", 0.0612, 0.6943, 0.3971]], "relaxed_in": "r²SCAN", "starting_structure": "a calculated one from the Materials Project"}, "values": {"band_gap_eV": 7.94, "gap_type": "direct", "valence_top_at": "Γ", "conduction_bottom_at": "Γ", "least_direct_gap_eV": 7.94, "band_gap_with_spin_orbit_eV": 7.94}, "ground_state": {"method": "r²SCAN", "program": "dft", "energy_above_hull_meV_per_atom": 39, "band_gap_eV": 6.68, "magnetic_order": "none"}, "notes_on_the_results": {"notes": ["Spin–orbit coupling doesn't change the gap in r²SCAN on this structure, and so is taken not to change HSE06's.", "The remaining notes are on the crystal's structure and ground state.", "The crystal lies 39 meV per atom above another structure of this formula, a measured one (COD 8103663) in space group P2_1/c."], "on_the_method": {"known_error": "In our tests on 19 crystals other than halides to which it gave over 6 eV, HSE06 missed the measured gap, mostly an edge of absorption, by 0.65 eV on average, and was usually too narrow."}}, "run_times": {"this_property": ["HSE06 single point with band energies (40 atoms, 3×3×3 k-mesh, bands at 3 k-points): 40 s on 16 vCPUs (Intel Xeon).", "r²SCAN+SOC single point with band energies (40 atoms, 3×3×3 k-mesh, with a search for the band edges over many further k-points): 8 s on 16 vCPUs (AMD EPYC).", "Together these used 13 vCPU-minutes.", "Of these, the runs added for a study of the band edges with spin–orbit coupling (methods run: r²SCAN+SOC) used 2.1 vCPU-minutes.", "A calculation may also rest on runs that weren't added for it."]}}